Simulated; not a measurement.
{"step": "Ru(chd)(CO)3* → Ru(cyclo[CH2CHCHCHCHCH])(CO)3* + H*", "covered_by": "chd*, 2 in the cell, or 1.2 a nm²", "abbreviations": {"chd": "1,3-cyclohexadiene, C6H8"}, "face": "RuAl(100)", "about": "Part of a network of reactions for the thermal atomic layer deposition of RuAl on itself. The slab was cut from the crystal at rev-vdW-DF2's lattice (a = 2.993 Å), and is 8.8 Å thick, with its lowest 57% of atoms held and Al outermost. In rev-vdW-DF2 it had the lowest surface energy of 8 endings of 5 low-index faces that aren't polar, each in its smallest cell, at chemical potentials midway between those of the film's equilibria with its two neighbouring solids. In rev-vdW-DF2's tests of this slab with Cl, CO and an adatom, a finer k-mesh than the energies' moved an energy of adsorption by up to 0.02 eV (0.9%), a wider cell (where the site was the same) by 0.02 eV (0.9%), and more held layers by 0.02 eV (1.2%), where the percentages are of those energies' mean size.", "method": "Plane-wave PAW DFT in our DFT code. rev-vdW-DF2 made the structures and vibrations, from starts that learned potentials proposed, and r²SCAN+rVV10, optB88-vdW and RPBE are single points on those structures. optB88-vdW is close kin to rev-vdW-DF2, so their agreement shows little. RPBE has no dispersion, so it binds large fragments too weakly, to the slab and to each other. A star marks what is adsorbed. Energies are electronic, with no zero-point energy unless they say so. PET-MAD ran with D3 dispersion. The slab is Al72Ru54, with its lowest 72 atoms held, in a cell of 1.61 nm² by 27.5 Å, with a dipole correction. Its k-mesh is 2×2 shifted for structures and 3×3 for energies, which are extrapolated from a Gaussian smearing of 0.2 eV. Each energy had a search for lower electronic states. rev-vdW-DF2's also tested for a magnet, and the other methods have spin only where it found one. In a bond or a structure the slab's atoms are marked (s) and the layer's (l), and z is from the slab's highest atom under the layer alone. Atoms count as bonded within 1.22 times the sum of their covalent radii plus 0.1 Å, and hollows of different stacking aren't told apart. Wavenumbers are with the slab held still, so by the reduced mass the stretch of a bond to one of its atoms is too low, by up to about half where that atom is much the lighter. The layer is held still too, so the stretch of a heavy atom's bond to one of its light atoms can be several times too low. The layer's copies are spectators, and whatever the equation names is added to them. Every structure has that same count, which stay whole on the slab but are arranged anew, and its energy is taken against the layer alone, as its own search arranged it, which needn't be the lowest way. What is added can squeeze the spectators into the rest of a small cell, which can cost more than on a wide face at this coverage. Only a metal atom that is added, bare or in a complex, may bond to spectators, and not if one of its ligands is their like. Any other bond to one counts as another species, and so as another step. Whether such a layer would form, or last at a process's temperature, isn't tested here. Each reactant and product is at its lowest found, in a cell of its own with the whole layer. But Ru(chd)(CO)3* was sought by landing the free molecule, so a lower form may lie behind a barrier. A path may pass through such a form, and the values still count from the given one.", "the_layer_alone_in_rev-vdW-DF2": {"copies_by_their_bonds": {"C to 1 Al (×3)": 2}}, "search": "The learned potential PET-MAD began 18 scans and 40 guesses with the bonds half made, tried tops in 112 further arrangements of the spectators, and refined the lowest. DFT tried 3 of its lowest paths, and a lower one may exist. Moves between sites, of the spectators too, are taken to be faster than the step.", "known_errors": ["Against 15 barriers of small molecules on Ru, Rh, Ir and NiAl, derived from measurements (three are those of functionals that match molecular beams, one of them RPBE), the mean absolute error was 0.41 eV (46% of the mean size) in rev-vdW-DF2, 0.50 (55%) in r²SCAN+rVV10, 0.35 (39%) in optB88-vdW and 0.16 (18%) in RPBE. On average rev-vdW-DF2 put the 7 from the gas 0.56 eV (77%) too low, the 5 splittings on the surface 0.29 eV (31%) too low and the 3 recombinations 0.28 eV (22%) too high. In rev-vdW-DF2, 29 differences between them of over 0.2 eV (0.87 on average) were 58% off, and 86% had the right sign. So rev-vdW-DF2 missed our pass mark (0.2 eV and 25%, with differences under 50% off and 85% right in sign). RPBE met it. Trends between faces are barely tested. No measured case had a halogen, a precursor or a large ligand, or was on Mo or a silicide.", "In all 26 whole reactions that were checked against tabulated enthalpies (of metal halides, carbonyls and RuO₄), all four methods put the way from the gaseous precursor to the film too far uphill, by a mean 1.6 to 1.9 eV a molecule (47% to 57% of the mean size). Their spread doesn't show this error, and how it's shared among the steps is unknown.", "That check is of clean faces. Among spectators only two values were checked, water's binding among O on Ru and CO's barrier to burning among O on Rh (with 0.44 of a layer, against the measured 0.5), and the mean absolute error was 0.18 eV (20% of the mean size) in rev-vdW-DF2, 0.33 (37%) in r²SCAN+rVV10, 0.18 (21%) in optB88-vdW and 0.27 (30%) in RPBE. These are too few for a pass.", "A lower arrangement may exist. A fragment that is no step's reactant has seldom had such a start.", "Of 161 random states and tops on covered faces, a search twice as long from another seed found one lower by over 0.1 eV for 29 (18%), by 1.12 eV at most, and only a higher one for 25. It found one for 1 of the 2 that had none.", "In 14 random cases with no spin in the narrower cells, VASP's r²SCAN+rVV10 gave the saddles' heights over their two ends within 0.008 eV of this program's on average (1.0% of their mean size), and 0.04 eV at worst."], "outcome": "The top is a saddle that was converged on DFT's forces, with a negative curvature along its mode. DFT relaxations from its two sides gave the structures before and after it. Those could stop at 0.05 eV/Å, so either may be a shelf and no true minimum.", "top_above_the_reactants_eV": {"covered": {"rev-vdW-DF2": 1.28, "r²SCAN+rVV10": 1.55, "optB88-vdW": 1.24, "RPBE": 1.24, "range": "0.31 eV, 23% of their mean size (0.31 eV without RPBE)"}, "clean": {"rev-vdW-DF2": 0.97, "r²SCAN+rVV10": 1.05, "optB88-vdW": 0.98, "RPBE": 0.93}}, "top_above_the_free_molecule_eV": {"covered": {"rev-vdW-DF2": -0.15, "r²SCAN+rVV10": 0.09, "optB88-vdW": -0.43, "RPBE": 1.82, "range": "2.25 eV, 361% of their mean size (0.52 eV without RPBE)", "signs": "differ"}, "clean": {"rev-vdW-DF2": -0.54, "r²SCAN+rVV10": -0.46, "optB88-vdW": -0.7, "RPBE": 0.99}}, "rise_of_the_top_from_the_clean_face_eV": {"rev-vdW-DF2": 0.39, "r²SCAN+rVV10": 0.56, "optB88-vdW": 0.27, "RPBE": 0.84, "range": "0.57 eV, 111% of their mean size (0.29 eV without RPBE)", "signs": "agree"}, "rates": {"about": "By transition-state theory, at kT/h over the highest in free energy of the top and the two sides, with no tunnelling, diffusion or count of equivalent paths. Where two fragments meet, a constant is per site, and is to be multiplied by both coverages. The adsorbate's atoms vibrate harmonically on a rigid slab, with imaginary modes and those under 50 cm⁻¹ raised to that, which understates the entropy of what is loosely bound. They leave out the layer's own vibrations and the entropy of its arrangements. The products apart have no energy here, so no rise to them is counted.", "°C": [200, 300, 400], "forward": {"rev-vdW-DF2_zero_point_change_to_the_top_eV": -0.21, "rev-vdW-DF2_prefactor_over_the_top_at_300_°C_per_s": "1.8e+13", "log10_rate_constant_per_s": {"rev-vdW-DF2": [1.7, 3.8, 5.3], "r²SCAN+rVV10": [-1.2, 1.4, 3.3], "optB88-vdW": [2.2, 4.2, 5.6], "RPBE": [2.2, 4.2, 5.6], "range": [3.4, 2.8, 2.3], "range_without_RPBE": [3.4, 2.8, 2.3]}}, "from_the_gas": {"about": "Of an ideal gas that is trapped at every collision, and then either leaves or takes this step, on 15 sites a nm². It assumes a free way to where the path begins, which may be a ready hole in the layer, so the real chance may be orders of magnitude lower.", "collisions_per_site_and_s_at_10_Pa": [5000.0, 4500.0, 4200.0], "log10_chance_per_collision_if_the_way_in_is_free": {"rev-vdW-DF2": [-3.0, -3.5, -3.8], "r²SCAN+rVV10": [-5.5, -5.6, -5.6], "optB88-vdW": [-0.3, -1.0, -1.7], "RPBE": [-24.0, -20.8, -18.5], "range": [23.7, 19.8, 16.8], "range_without_RPBE": [5.2, 4.6, 3.9]}}}, "in_rev-vdW-DF2": {"apart": {"Ru(chd)(CO)3*": "Ru to 1 Al; C to 1 Al; O to 1 Al (×2)"}, "along_the_path": {"before": {"eV_against_the_top_on_the_structures_mesh": -1.25, "parting_C8–H10_Å": 1.12, "bonded": "Ru to 2 Al; O to 1 Al (×2)"}, "top": {"eV_against_the_top_on_the_structures_mesh": 0.0, "parting_C8–H10_Å": 1.8, "bonded": "Ru to 1 Al; H to 1 Al; C to 2 Al; O to 1 Al (×2); C to 1 Al"}, "after": {"eV_against_the_top_on_the_structures_mesh": -0.28, "parting_C8–H10_Å": 2.79, "bonded": "Ru to 1 Al; H to 1 Al; C to 1 Al; O to 1 Al (×2); C to 2 Al"}}, "at_the_top": {"bonds_to_the_slab_Å": {"Ru1–Al(s)": [3.07], "H10–Al(s)": [1.68], "C18–Al(s)": [2.35, 2.51], "O19–Al(s)": [1.91], "C20–Al(s)": [2.21], "O21–Al(s)": [1.92]}, "own_bonds_Å": {"Ru1–C2": 2.19, "C2–C4": 1.42, "C4–C6": 1.42, "C6–C8": 1.38, "C8–C11": 1.5, "Ru1–C14": 2.26, "C2–C14": 1.44, "C11–C14": 1.52, "Ru1–C16": 1.87, "C16–O17": 1.17, "Ru1–C18": 1.88, "C18–O19": 1.26, "Ru1–C20": 1.95, "C20–O21": 1.27}, "bader_charge_e": -2.64, "bader_charges_e": {"Ru1": 0.66, "C2": -0.1, "C4": -0.06, "C6": -0.02, "C8": -0.01, "C11": 0.06, "C14": -0.1, "C16": 0.84, "O17": -1.15, "C18": 0.2, "O19": -1.32, "C20": 0.08, "O21": -1.32}, "work_function_eV": {"the_layer_alone": 3.52, "with_it": 3.86}, "wavenumbers_cm-1": "315i 39 51 62 71 76 88 105 129 148 159 178 222 227 275 324 335 360 380 387 429 447 483 496 498 513 542 561 579 597 644 763 812 836 851 869 912 917 952 979 987 1090 1127 1135 1155 1266 1310 1319 1328 1386 1391 1410 1423 1474 1548 1898 2833 2962 3057 3067 3087 3094 3106", "to_the_nearest_spectators_Å": ["H5–H(l) 2.17", "O19–H(l) 2.47"], "structure_Å": "Ru1 0.00 0.00 2.63; C2 -0.91 -0.25 4.61; H3 -0.16 -0.54 5.34; C4 -1.82 -1.21 4.10; H5 -1.62 -2.27 4.30; C6 -3.05 -0.84 3.51; H7 -3.72 -1.63 3.16; C8 -3.41 0.48 3.35; H9 -4.45 0.73 3.13; H10 -3.12 0.86 1.61; C11 -2.54 1.56 3.94; H12 -3.02 1.87 4.90; H13 -2.56 2.47 3.31; C14 -1.13 1.12 4.24; H15 -0.51 1.88 4.72; C16 1.74 0.08 3.32; O17 2.86 0.21 3.62; C18 -0.43 1.55 1.65; O19 -0.81 2.75 1.63; C20 0.17 -1.67 1.64; O21 0.75 -2.81 1.68; Al(s) 0.93 0.91 -0.15; Al(s) -3.21 0.92 -0.06; Al(s) -1.09 3.08 -0.23; Al(s) -1.08 -1.23 -0.12; Al(s) 0.97 -3.34 -0.14; H(l) -1.74 -3.74 2.71; H(l) 0.60 4.60 2.46"}}, "notes": ["The two faces' tops are bound in unlike ways, so their difference includes a change of path.", "In RPBE the reactant lies above the free molecule at this structure, so barriers and rates from that state mean little there."], "doubts": ["The barrier to getting through the layer from the gas has no estimate here, and may be what limits this step."], "run_times": ["a search for a fragment's layers with the learned potential PET-MAD (252 atoms): 9,763 s on 16 vCPUs (AMD EPYC).", "anneals by molecular dynamics, and relaxations with a learned potential, and not DFT (154 atoms): 64 s on one shared H100.", "relaxations with a learned potential, and not DFT (154 atoms): 2 s on one shared H100.", "rev-vdW-DF2 relaxation of a slab in our DFT code, 4 runs (154 atoms): 244 to 289 s each on 16 vCPUs (AMD EPYC).", "rev-vdW-DF2 single point on a slab in our DFT code, with a search for lower electronic states, 3 runs (154 to 175 atoms): 140 to 695 s each on 16 vCPUs (AMD EPYC, Intel Xeon).", "a search for a fragment's poses with the learned potential PET-MAD (147 atoms): 1,534 s on 16 vCPUs (AMD EPYC).", "a search for a step's saddles with the learned potential PET-MAD, 2 runs (147 to 175 atoms): 2,999 to 3,580 s each on 16 vCPUs (AMD EPYC, Intel Xeon).", "a search for a fragment's poses among spectators with the learned potential PET-MAD (175 atoms): 729 s on 16 vCPUs (Intel Xeon).", "rev-vdW-DF2 search for a saddle and its ends in our DFT code, with the learned potential PET-MAD choosing the steps (175 atoms): 5,765 s on 16 vCPUs (Intel Xeon).", "r²SCAN+rVV10 single point on a slab in our DFT code, with a search for lower electronic states, 2 runs (154 to 175 atoms): 384 to 462 s each on 16 vCPUs (AMD EPYC, Intel Xeon).", "optB88-vdW single point on a slab in our DFT code, with a search for lower electronic states, 2 runs (154 to 175 atoms): 95 to 100 s each on 16 vCPUs (AMD EPYC).", "RPBE single point on a slab in our DFT code, with a search for lower electronic states, 2 runs (154 to 175 atoms): 71 to 97 s each on 16 vCPUs (AMD EPYC).", "rev-vdW-DF2 force constants of an adsorbate by finite differences in our DFT code, 4 runs (175 atoms): 800 to 2,139 s each on 16 vCPUs (AMD EPYC, Intel Xeon)."]}